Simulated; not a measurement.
{"series": "added X (18.9 per nm², or 3/2 for each (1×1) cell of the unreconstructed face), on bare Al(100)", "what_changes": "the halogen X", "about": "These values are gathered from the members' own records, and the series may have further members that aren't given here. A pair of members is compared in the methods that have both. The methods disagree on it if two put it in opposite orders, each by more than any stated margin, and it's otherwise too close to tell if one is within that margin. Signs are counted likewise. A percentage is null where the mean size is within the margin. Agreement between methods doesn't show that they're right.", "quantities": [{"quantity": "the mean energy of 1/2 X₂(g) → X(surface), in eV", "methods_and_checks": ["r²SCAN+rVV10, on the lowest structures that a search on learned potentials and DFT's relaxations found. A mean or a change counts from the starting surface. RPBE and rev-vdW-DF2 are single points on the r²SCAN+rVV10 structures and lattice, and of those only rev-vdW-DF2 has dispersion. The cell keeps the untreated lattice, so a modified layer can be strained. Energies have no zero-point, thermal or spin–orbit terms, and none is a barrier. Against measurements, r²SCAN+rVV10 overbound atoms on metals by a mean 12% of their bonds (28% for halogens), where RPBE erred by 5%, and its shifts of levels were off by 38%. Both missed our marks."], "members": [{"member": "F", "note": "Back bonds broken in the cell: 42. Added atoms that lie beneath a neighbour: 12. Atoms other than H, N, O, S and halogens that lie over 1.2 Å from the starting places that they best match: 8 Al (up to 3.6 Å; 6 lifted by over 1.5 Å, and at most 2.8). With so many moved, another matching of the atoms could give far fewer broken and new bonds. New bonds among the surface's own atoms: 6 Al–Al.", "r²SCAN+rVV10": -4.91, "RPBE": -4.27, "rev-vdW-DF2": -4.63}, {"member": "Cl", "note": "Back bonds broken in the cell: 52. Added atoms that lie beneath a neighbour: 7. Atoms other than H, N, O, S and halogens that lie over 1.2 Å from the starting places that they best match: 9 Al (up to 6.9 Å; 6 lifted by over 1.5 Å, and at most 6.7). With so many moved, another matching of the atoms could give far fewer broken and new bonds. New bonds among the surface's own atoms: 2 Al–Al.", "r²SCAN+rVV10": -2.38, "RPBE": -1.94, "rev-vdW-DF2": -2.21}, {"member": "Br", "note": "Back bonds broken in the cell: 50. Added atoms that lie beneath a neighbour: 11. Atoms other than H, N, O, S and halogens that lie over 1.2 Å from the starting places that they best match: 9 Al (up to 7.5 Å; 6 lifted by over 1.5 Å, and at most 7.4). With so many moved, another matching of the atoms could give far fewer broken and new bonds. New bonds among the surface's own atoms: 4 Al–Al. Its own record lists a doubt.", "r²SCAN+rVV10": -1.92, "RPBE": -1.45, "rev-vdW-DF2": -1.77}], "agreement": {"margin": 0.03, "all methods": {"on_each_member's_sign": {"agree": 3, "disagree": 0}, "on_each_pair's_order": {"agree": 3, "disagree": 0}}, "RPBE against r²SCAN+rVV10": {"on_each_member's_sign": {"agree": 3, "disagree": 0}, "on_each_pair's_order": {"agree": 3, "disagree": 0}, "mean_difference": 0.517, "mean_absolute_difference_as_percent_of_the_mean_size": 16.8, "mean_absolute_difference_in_changes_between_members_as_percent_of_their_mean_size": 6.7}, "rev-vdW-DF2 against r²SCAN+rVV10": {"on_each_member's_sign": {"agree": 3, "disagree": 0}, "on_each_pair's_order": {"agree": 3, "disagree": 0}, "mean_difference": 0.2, "mean_absolute_difference_as_percent_of_the_mean_size": 6.5, "mean_absolute_difference_in_changes_between_members_as_percent_of_their_mean_size": 4.3}}}, {"quantity": "the change of the work function, in eV", "methods_and_checks": ["r²SCAN+rVV10, on the lowest structures that a search on learned potentials and DFT's relaxations found. A mean or a change counts from the starting surface. RPBE and rev-vdW-DF2 are single points on the r²SCAN+rVV10 structures and lattice, and of those only rev-vdW-DF2 has dispersion. The cell keeps the untreated lattice, so a modified layer can be strained. Energies have no zero-point, thermal or spin–orbit terms, and none is a barrier. Against measurements, r²SCAN+rVV10 overbound atoms on metals by a mean 12% of their bonds (28% for halogens), where RPBE erred by 5%, and its shifts of levels were off by 38%. Both missed our marks. A rebuilt layer's shift of levels depends on the structure that its search ended in, which all the methods share. In 76 such layers a second search moved it by a mean 22% (0.24 eV) in r²SCAN+rVV10, and by up to 2 eV, with a change of sign. It moved 78 plain overlayers' shifts by a mean 4%, and seven of those by 0.05 to 0.5 eV."], "members": [{"member": "F", "r²SCAN+rVV10": 0.33, "RPBE": 0.37, "rev-vdW-DF2": 0.44}, {"member": "Cl", "r²SCAN+rVV10": 0.63, "RPBE": 0.68, "rev-vdW-DF2": 0.7}, {"member": "Br", "note": "Its own record lists a doubt.", "RPBE": 1.27, "rev-vdW-DF2": 1.28}]}, {"quantity": "the energy to take off AlX(g), in eV", "methods_and_checks": ["r²SCAN+rVV10. Each value is one local removal from the lowest structure that a search found, with ligands from within 5 Å. What stays behind was only relaxed, so a value is an upper bound, and can jump by several eV between members with the atom that was within reach and how well its hole heals. All the methods share those structures, so their agreement doesn't make such a jump a trend in etching. None has been checked against a measurement. RPBE and rev-vdW-DF2 are single points on the r²SCAN+rVV10 structures and lattice, and of those only rev-vdW-DF2 has dispersion. The cell keeps the untreated lattice, so a modified layer can be strained. Energies have no zero-point, thermal or spin–orbit terms, and none is a barrier."], "members": [{"member": "F", "note": "Bonds cut: 7 Al–Al and 1 Al–F. It had 1 of its 1 ligand already.", "r²SCAN+rVV10": 2.38, "RPBE": 1.32, "rev-vdW-DF2": 1.72}, {"member": "Cl", "note": "Bonds cut: 3 Al–Cl. It had 1 of its 1 ligand already.", "r²SCAN+rVV10": 2.71, "RPBE": 1.91, "rev-vdW-DF2": 2.21}, {"member": "Br", "note": "Bonds cut: 3 Al–Br. It had 1 of its 1 ligand already. Its own record lists a doubt.", "RPBE": 0.36, "rev-vdW-DF2": 1.64}]}, {"quantity": "the energy to take off AlX₃(g), in eV", "methods_and_checks": ["r²SCAN+rVV10. Each value is one local removal from the lowest structure that a search found, with ligands from within 5 Å. What stays behind was only relaxed, so a value is an upper bound, and can jump by several eV between members with the atom that was within reach and how well its hole heals. All the methods share those structures, so their agreement doesn't make such a jump a trend in etching. None has been checked against a measurement. RPBE and rev-vdW-DF2 are single points on the r²SCAN+rVV10 structures and lattice, and of those only rev-vdW-DF2 has dispersion. The cell keeps the untreated lattice, so a modified layer can be strained. Energies have no zero-point, thermal or spin–orbit terms, and none is a barrier."], "members": [{"member": "F", "note": "Bonds cut: 7 Al–Al and 5 Al–F. It had 1 of its 3 ligands, and took 2 from other atoms.", "r²SCAN+rVV10": 2.74, "RPBE": 1.32, "rev-vdW-DF2": 2.14}, {"member": "Cl", "note": "Bonds cut: 2 Al–Cl. It had 3 of its 3 ligands already.", "r²SCAN+rVV10": 1.16, "RPBE": 0.41, "rev-vdW-DF2": 1.07}, {"member": "Br", "note": "Bonds cut: 1 Al–Br. It had 3 of its 3 ligands already. Its own record lists a doubt.", "RPBE": -0.15, "rev-vdW-DF2": 0.91}]}]}